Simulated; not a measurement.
{"material": "amorphous SiO₂/largely crystalline HfO₂ with an oxide layer of 75% Li and 25% Pr", "family": "dipole layers between amorphous silica and largely crystalline hafnia", "design": {"dopant": "Pr", "codopant": "Li", "share": 75}, "added_cations_1e14_per_cm2": {"Li": 5.44, "Pr": 1.81}, "method": "Learned potentials made this structure. NEP89 quenched the two films, and PET-MAD relaxed them, and then, with every mass set to 25 u, melted the middle of the stack at 5000 K, held it at 3200 K for 4.5 ps, cooled it to 1400 K in 9 ps and then to 100 K, and relaxed it. r²SCAN in our DFT code at 500 eV (PAW, Γ point, dipole correction) then relaxed it for up to 12 steps, towards 0.12 eV/Å. Atoms tagged 0 stayed where the potentials put them, and those tagged 2 moved as one body. The undoped stacks' and crystalline oxides' values were calculated beforehand in our DFT code, with the same PAW files. A threshold shift is the vacuum step of a blank, which is the same stack with a layer of HfO₂, less this stack's. The learned potential is poor for open 4f shells, so it melted La in place of Pr, and only the DFT relaxation tells the two apart. There Pr is trivalent, with its 4f electrons held in the core, so their levels are left out of the gap.", "check_against_measurements": "This method missed its check: for six elements, differences between mean shifts were 0.32 V off, where 0.25 was allowed and predicting no change gives 0.44. That supports a large change's direction, and not its size. The other quantities are unchecked. No measured shift was compared for Li. No measured shift was compared for Pr.", "limits": "There is no silicon channel, gate metal or fixed charge, and the layer was put at the interface by hand. The potentials have no explicit long-range electrostatics. PET-MAD's energies favour large dipoles more than r²SCAN's do, so it probably exaggerates differences between layers. The slab's free faces can set its gap. The melt's height is fixed by an assumed volume for each oxide, which the added thickness mostly repeats.", "note": "This is one small glass. Its step scatters from glass to glass by 0.6 to 1.2 V, depending on the layer, so only the mean of many is a prediction. A state's shares are as our DFT code divides it among the atoms, and another division would give other shares.", "caution": "Some of these results are doubtful; see the notes after them.", "zero_of_the_shifts": "The blank only adds HfO₂ to HfO₂, which should shift nothing, yet its vacuum step lies 0.26 ± 0.05 V from that of the stack with no layer, for an unknown cause. So the zero of these shifts is unsure by about that much, and those from the blank were mostly more negative than the measured ones.", "threshold_shift_of_all_cells_V": {"mean": -0.906, "standard_error": 0.068, "cells": 128, "mean_from_the_stack_with_no_layer": -0.641}, "r2SCAN": {"vacuum_step_hafnia_less_silica_eV": 0.486, "slab_gap_eV": 3.759, "highest_filled_state_shares": {"O": 0.96, "Si": 0.0, "Hf": 0.04, "Li": 0.0, "Pr": 0.0}, "lowest_empty_state_shares": {"O": 0.69, "Si": 0.26, "Hf": 0.02, "Li": 0.03, "Pr": 0.01}, "threshold_shift_V": -1.825, "largest_force_left_eV_per_angstrom": 0.052, "dopants": {"Li": {"effective_coordination_number": 2.98, "oxygen_bond_angstrom": 1.951, "share_of_its_oxygens_on_Si": 0.75, "share_of_its_oxygens_on_Hf": 0.62}, "Pr": {"effective_coordination_number": 5.03, "oxygen_bond_angstrom": 2.381, "share_of_its_oxygens_on_Si": 0.56, "share_of_its_oxygens_on_Hf": 0.56}}, "Si_O_Si_bridges": 42, "oxygens_on_one_Si": 12, "O_O_bonds": 0}, "structure_from_the_learned_potentials": {"cell_angstrom": [10.5, 10.5, 28.0], "elements": "O Si O O O O Si O O O Si O O O Si O O Si O Si O Si O O O Si O Si Si O Si Si O O O O Si O O O O O Si O O O O O Si Si Si Si O O O O O O O O Si O O Si Si Si O O Si O Si O Hf O O O Hf Hf Hf O O O Hf Hf O O O Hf Hf O O Hf O O O O Hf O O Hf Hf Hf O O O O O O Hf O Hf O O O O O Hf O Hf Hf O Hf O Hf O O O O O O Hf O Hf O O O O O Hf Hf O O O O Li Pr Li O Li Li O Pr O Li O O O Li", "tags": "10101111011001011011101010001011110111000010000100101010010000010110110022222221112212211212111112211222112221112121212121212121221122121211121111111111111111", "positions_angstrom": [[7.224, 3.709, 14.472], [9.276, 6.598, 8.912], [2.737, 8.958, 11.567], [2.996, 5.014, 5.195], [8.235, 2.963, 10.766], [9.44, 8.416, 11.562], [0.354, 6.209, 13.378], [10.112, 0.113, 12.706], [1.563, 6.036, 6.926], [8.714, 6.128, 10.339], [0.384, 1.571, 12.621], [9.256, 2.443, 7.48], [2.486, 1.594, 8.92], [7.405, 9.744, 12.666], [8.118, 1.306, 7.369], [8.714, 0.279, 10.614], [3.81, 5.554, 11.885], [5.619, 5.34, 8.466], [3.827, 0.755, 11.361], [3.81, 9.741, 10.663], [9.298, 6.136, 12.836], [3.418, 9.474, 7.449], [4.809, 3.221, 11.399], [8.483, 7.932, 8.394], [5.191, 1.527, 13.438], [4.455, 5.193, 5.898], [5.246, 6.572, 5.536], [1.819, 4.564, 6.262], [6.488, 5.097, 14.162], [4.248, 5.209, 7.556], [5.074, 1.702, 11.852], [1.538, 2.648, 9.835], [0.42, 5.299, 14.688], [0.784, 1.794, 11.024], [0.328, 7.123, 8.858], [5.08, 8.316, 13.391], [8.865, 9.914, 11.952], [2.331, 3.776, 10.697], [0.644, 3.569, 8.767], [4.739, 2.2, 7.612], [10.146, 8.079, 6.484], [4.772, 8.794, 6.873], [6.188, 8.704, 12.257], [6.522, 4.073, 7.947], [7.016, 1.912, 6.335], [3.622, 9.763, 9.052], [6.17, 6.789, 7.994], [6.36, 1.169, 11.11], [5.922, 2.996, 6.856], [5.887, 7.631, 6.62], [7.713, 1.533, 10.33], [8.675, 8.676, 6.968], [0.899, 7.691, 13.711], [8.685, 10.321, 7.017], [1.54, 1.416, 13.759], [0.257, 4.085, 6.159], [2.465, 3.141, 6.784], [5.309, 9.12, 10.959], [2.119, 8.528, 7.302], [7.323, 1.287, 8.783], [10.026, 3.853, 7.613], [3.101, 0.407, 6.716], [5.366, 3.873, 5.596], [5.186, 4.768, 11.501], [0.922, 7.451, 7.365], [8.588, 7.023, 11.714], [6.403, 5.002, 12.497], [9.201, 5.213, 8.013], [2.419, 4.629, 12.082], [5.673, 5.288, 10.047], [3.167, 1.871, 7.464], [7.318, 8.254, 6.13], [9.705, 2.214, 21.275], [8.35, 9.218, 22.736], [3.099, 5.714, 22.746], [8.349, 5.713, 22.737], [9.717, 5.713, 21.269], [7.048, 3.961, 22.375], [9.717, 9.215, 21.267], [4.531, 2.47, 19.082], [10.053, 2.798, 13.288], [4.369, 9.043, 19.111], [1.803, 7.463, 22.376], [7.054, 7.464, 22.367], [2.492, 9.176, 15.586], [8.291, 0.478, 20.785], [5.9, 2.216, 22.804], [0.805, 3.361, 14.963], [5.74, 7.682, 18.604], [3.041, 3.956, 20.794], [9.279, 9.062, 14.878], [1.795, 0.466, 22.383], [0.321, 10.031, 16.909], [2.531, 0.558, 17.94], [5.173, 5.76, 19.098], [6.95, 9.391, 18.494], [2.925, 8.96, 17.636], [0.647, 2.214, 22.805], [5.57, 3.962, 20.991], [3.658, 2.1, 17.288], [0.506, 8.458, 15.637], [4.465, 5.714, 21.273], [0.321, 3.961, 20.992], [5.909, 5.719, 22.795], [4.419, 7.679, 16.973], [5.226, 3.381, 16.745], [3.054, 7.466, 20.791], [5.569, 0.468, 20.991], [4.453, 2.215, 21.282], [10.004, 5.612, 19.072], [9.194, 3.822, 18.29], [7.335, 2.463, 18.68], [5.91, 9.212, 22.797], [1.536, 8.993, 19.169], [5.58, 7.466, 20.979], [8.195, 0.578, 16.808], [7.048, 0.467, 22.374], [10.05, 3.423, 16.571], [4.464, 9.216, 21.275], [0.688, 0.27, 18.678], [3.091, 2.217, 22.764], [0.11, 7.528, 18.628], [8.292, 3.955, 20.787], [5.913, 3.94, 18.537], [0.658, 5.718, 22.8], [2.444, 3.916, 13.505], [3.099, 9.217, 22.747], [7.612, 4.774, 17.692], [0.321, 0.468, 20.992], [3.04, 0.478, 20.796], [5.634, 7.514, 15.339], [7.283, 6.427, 14.639], [1.796, 3.961, 22.382], [8.342, 2.216, 22.754], [1.548, 7.407, 17.244], [0.332, 7.465, 20.982], [9.837, 1.885, 19.069], [8.305, 7.466, 20.782], [7.914, 0.571, 18.793], [8.079, 9.083, 16.433], [9.567, 9.427, 19.144], [0.657, 9.211, 22.798], [9.523, 7.559, 16.945], [6.902, 7.364, 16.959], [0.951, 8.698, 12.046], [3.403, 0.044, 14.064], [7.874, 4.368, 9.754], [1.23, 5.737, 12.076], [3.52, 7.442, 12.406], [3.675, 4.286, 15.118], [6.439, 9.378, 15.36], [6.59, 1.703, 15.417], [5.002, 5.528, 14.712], [8.184, 6.086, 16.406], [2.401, 3.16, 16.165], [7.042, 7.395, 11.818], [4.484, 0.858, 16.022], [8.434, 3.58, 12.652]]}, "structure_after_r2SCAN": {"cell_angstrom": [10.5, 10.5, 28.0], "elements": "O Si O O O O Si O O O Si O O O Si O O Si O Si O Si O O O Si O Si Si O Si Si O O O O Si O O O O O Si O O O O O Si Si Si Si O O O O O O O O Si O O Si Si Si O O Si O Si O Hf O O O Hf Hf Hf O O O Hf Hf O O O Hf Hf O O Hf O O O O Hf O O Hf Hf Hf O O O O O O Hf O Hf O O O O O Hf O Hf Hf O Hf O Hf O O O O O O Hf O Hf O O O O O Hf Hf O O O O Li Pr Li O Li Li O Pr O Li O O O Li", "tags": "10101111011001011011101010001011110111000010000100101010010000010110110022222221112212211212111112211222112221112121212121212121221122121211121111111111111111", "positions_angstrom": [[7.302, 3.499, 14.385], [9.276, 6.598, 8.912], [2.734, 8.882, 11.537], [2.996, 5.014, 5.195], [8.319, 2.849, 10.776], [9.423, 8.306, 11.532], [0.376, 6.069, 13.326], [10.087, 0.017, 12.64], [1.563, 6.036, 6.926], [8.701, 6.079, 10.313], [0.427, 1.436, 12.58], [9.256, 2.443, 7.48], [2.486, 1.594, 8.92], [7.378, 9.628, 12.617], [8.118, 1.306, 7.369], [8.685, 0.134, 10.548], [3.818, 5.46, 11.89], [5.619, 5.34, 8.466], [3.863, 0.66, 11.371], [3.822, 9.665, 10.658], [9.316, 6.01, 12.803], [3.418, 9.474, 7.449], [4.806, 3.13, 11.349], [8.483, 7.932, 8.394], [5.21, 1.455, 13.44], [4.455, 5.193, 5.898], [5.246, 6.572, 5.536], [1.819, 4.564, 6.262], [6.548, 4.879, 14.095], [4.248, 5.209, 7.556], [5.093, 1.629, 11.859], [1.523, 2.611, 9.826], [0.452, 5.179, 14.654], [0.769, 1.724, 10.976], [0.328, 7.123, 8.858], [5.026, 8.185, 13.328], [8.84, 9.799, 11.91], [2.37, 3.703, 10.653], [0.644, 3.569, 8.767], [4.739, 2.2, 7.612], [10.146, 8.079, 6.484], [4.772, 8.794, 6.873], [6.162, 8.577, 12.227], [6.522, 4.073, 7.947], [7.016, 1.912, 6.335], [3.622, 9.763, 9.052], [6.17, 6.789, 7.994], [6.39, 1.107, 11.12], [5.922, 2.996, 6.856], [5.887, 7.631, 6.62], [7.74, 1.444, 10.334], [8.675, 8.676, 6.968], [0.978, 7.537, 13.61], [8.685, 10.321, 7.017], [1.625, 1.202, 13.638], [0.257, 4.085, 6.159], [2.465, 3.141, 6.784], [5.316, 9.016, 10.91], [2.119, 8.528, 7.302], [7.323, 1.287, 8.783], [10.026, 3.853, 7.613], [3.101, 0.407, 6.716], [5.366, 3.873, 5.596], [5.187, 4.674, 11.485], [0.922, 7.451, 7.365], [8.576, 6.919, 11.725], [6.46, 4.831, 12.424], [9.201, 5.213, 8.013], [2.442, 4.511, 12.06], [5.642, 5.259, 10.04], [3.167, 1.871, 7.464], [7.318, 8.254, 6.13], [9.762, 1.937, 21.177], [8.408, 8.941, 22.637], [3.157, 5.436, 22.647], [8.407, 5.436, 22.638], [9.775, 5.436, 21.17], [7.106, 3.684, 22.276], [9.775, 8.938, 21.168], [4.578, 2.194, 18.997], [10.118, 2.65, 13.287], [4.437, 8.773, 19.015], [1.86, 7.186, 22.277], [7.112, 7.187, 22.268], [2.554, 8.951, 15.511], [8.349, 0.201, 20.687], [5.958, 1.939, 22.705], [0.835, 3.233, 14.938], [5.796, 7.406, 18.517], [3.099, 3.679, 20.696], [9.33, 8.796, 14.762], [1.853, 0.189, 22.284], [0.367, 9.81, 16.826], [2.584, 0.304, 17.844], [5.218, 5.485, 19.015], [7.015, 9.117, 18.399], [2.985, 8.699, 17.56], [0.705, 1.937, 22.706], [5.628, 3.684, 20.892], [3.686, 1.864, 17.22], [0.561, 8.241, 15.582], [4.523, 5.437, 21.174], [0.379, 3.684, 20.894], [5.967, 5.442, 22.697], [4.455, 7.395, 16.898], [5.276, 3.134, 16.675], [3.111, 7.189, 20.692], [5.627, 0.191, 20.892], [4.511, 1.938, 21.183], [10.049, 5.354, 18.984], [9.228, 3.57, 18.26], [7.388, 2.173, 18.568], [5.968, 8.935, 22.698], [1.597, 8.734, 19.08], [5.638, 7.188, 20.88], [8.222, 0.315, 16.686], [7.106, 0.19, 22.276], [10.1, 3.241, 16.524], [4.522, 8.938, 21.176], [0.765, 0.014, 18.621], [3.149, 1.94, 22.665], [0.164, 7.266, 18.541], [8.35, 3.678, 20.688], [5.964, 3.668, 18.486], [0.716, 5.44, 22.701], [2.472, 3.77, 13.461], [3.156, 8.94, 22.648], [7.653, 4.518, 17.648], [0.379, 0.191, 20.893], [3.098, 0.2, 20.698], [5.644, 7.27, 15.273], [7.321, 6.218, 14.562], [1.854, 3.684, 22.283], [8.399, 1.939, 22.656], [1.596, 7.16, 17.152], [0.39, 7.188, 20.884], [9.906, 1.623, 18.973], [8.362, 7.189, 20.683], [7.998, 0.278, 18.686], [8.109, 8.824, 16.3], [9.634, 9.172, 19.043], [0.715, 8.934, 22.7], [9.564, 7.337, 16.874], [6.932, 7.097, 16.86], [0.934, 8.661, 12.043], [3.477, -0.141, 14.012], [7.897, 4.308, 9.854], [1.208, 5.558, 12.018], [3.421, 7.337, 12.407], [3.744, 4.005, 15.023], [6.454, 9.121, 15.26], [6.613, 1.534, 15.434], [5.05, 5.278, 14.622], [8.234, 5.83, 16.35], [2.445, 2.937, 16.088], [7.023, 7.263, 11.822], [4.524, 0.624, 15.968], [8.48, 3.402, 12.685]]}, "notes_on_the_results": {"known_limit": "Where our DFT code holds a lanthanide's 4f shell in the core, it uses pslibrary's PAW files with an added f projector. That projector was set by agreement with VASP, so a repeat in VASP isn't wholly independent. "}, "run_times": ["melt and quench of 2 cells with the learned potential PET-MAD, 64 runs (158 atoms): 2,025 to 6,160 s each on 4 vCPUs (AMD EPYC, Intel Xeon).", "r²SCAN relaxation in our DFT code, 128 runs (158 atoms): 114 to 981 s each on 16 vCPUs (AMD EPYC, Intel Xeon).", "HSE06 single point in our DFT code, 4 runs (158 atoms): 711 to 928 s each on 16 vCPUs (Intel Xeon)."]}